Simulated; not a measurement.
{"material": "amorphous SiO₂/largely crystalline HfO₂ with an oxide layer of 50% Ba and 50% Nb", "family": "dipole layers between amorphous silica and largely crystalline hafnia", "design": {"dopant": "Ba", "codopant": "Nb", "share": 50}, "added_cations_1e14_per_cm2": {"Ba": 3.63, "Nb": 3.63}, "method": "Learned potentials made this structure. NEP89 quenched the two films, and PET-MAD relaxed them, and then, with every mass set to 25 u, melted the middle of the stack at 5000 K, held it at 3200 K for 4.5 ps, cooled it to 1400 K in 9 ps and then to 100 K, and relaxed it. r²SCAN at 500 eV (PAW, Γ point, dipole correction) then relaxed it for up to 12 steps, towards 0.12 eV/Å. Atoms tagged 0 stayed where the potentials put them, and those tagged 2 moved as one body. The undoped stacks' and crystalline oxides' values were calculated beforehand in the DFT code, with the same PAW files. A threshold shift is the vacuum step of a blank, which is the same stack with a layer of HfO₂, less this stack's.", "check_against_measurements": "This method missed its check: for six elements, differences between mean shifts were 0.32 V off, where 0.25 was allowed and predicting no change gives 0.44. That supports a large change's direction, and not its size. The other quantities are unchecked. No measured shift was compared for Ba. No measured shift was compared for Nb.", "limits": "There is no silicon channel, gate metal or fixed charge, and the layer was put at the interface by hand. The potentials have no explicit long-range electrostatics. PET-MAD's energies favour large dipoles more than r²SCAN's do, so it probably exaggerates differences between layers. The slab's free faces can set its gap. The melt's height is fixed by an assumed volume for each oxide, which the added thickness mostly repeats.", "note": "This is one small glass. Its step scatters from glass to glass by 0.6 to 1.2 V, depending on the layer, so only the mean of many is a prediction. A state's shares are as the DFT code divides it among the atoms, and another division would give other shares.", "zero_of_the_shifts": "The blank only adds HfO₂ to HfO₂, which should shift nothing, yet its vacuum step lies 0.26 ± 0.05 V from that of the stack with no layer, for an unknown cause. So the zero of these shifts is unsure by about that much, and those from the blank were mostly more negative than the measured ones.", "threshold_shift_of_all_cells_V": {"mean": -0.804, "standard_error": 0.074, "cells": 128, "mean_from_the_stack_with_no_layer": -0.539}, "r2SCAN": {"vacuum_step_hafnia_less_silica_eV": -1.381, "slab_gap_eV": 3.519, "highest_filled_state_shares": {"O": 0.92, "Si": 0.04, "Hf": 0.01, "Ba": 0.03, "Nb": 0.0}, "lowest_empty_state_shares": {"O": 0.33, "Si": 0.0, "Hf": 0.06, "Ba": 0.01, "Nb": 0.6}, "threshold_shift_V": -0.473, "largest_force_left_eV_per_angstrom": 0.066, "dopants": {"Ba": {"effective_coordination_number": 5.63, "oxygen_bond_angstrom": 2.75, "share_of_its_oxygens_on_Si": 0.56, "share_of_its_oxygens_on_Hf": 0.36}, "Nb": {"effective_coordination_number": 4.33, "oxygen_bond_angstrom": 1.904, "share_of_its_oxygens_on_Si": 0.33, "share_of_its_oxygens_on_Hf": 0.44}}, "Si_O_Si_bridges": 43, "oxygens_on_one_Si": 10, "O_O_bonds": 0}, "structure_from_the_learned_potentials": {"cell_angstrom": [10.5, 10.5, 30.0], "elements": "O O O O O O O O O O Si O O Si O Si O Si Si Si O O Si O Si Si O O O O O O O O O Si Si Si Si O O O O Si Si Si Si O O O O O O Si O Si Si Si O Si Si O O O Si O O O O O O O Hf O O Hf O O O Hf Hf O Hf O Hf Hf Hf Hf O Hf O O Hf O O O Hf Hf Hf O O O O O O O O O O O O Hf Hf O Hf Hf O O O Hf O O Hf O O O O O Hf O O O O O O Hf O O Hf O O O O Hf O Ba O O O O O O O O Nb Nb O Ba Nb Nb O Ba O O Ba O", "tags": "0000001010011001100101110011100000010111111100110101001010111010101111111112112222111122112121221122222111122212112212111111212121221221221122221111111111111111111111", "positions_angstrom": [[5.554, 1.892, 6.352], [6.562, 4.452, 5.844], [10.26, 9.547, 7.79], [0.335, 1.472, 8.909], [4.855, 10.169, 7.717], [3.696, 0.195, 5.376], [7.005, 4.411, 12.204], [0.95, 10.071, 5.463], [10.372, 6.609, 13.278], [6.982, 8.707, 7.818], [5.445, 3.518, 6.647], [3.712, 7.463, 14.164], [4.958, 1.163, 11.462], [2.313, 3.588, 6.28], [0.058, 5.784, 8.055], [3.47, 7.26, 9.697], [2.434, 5.417, 12.686], [0.138, 5.9, 6.441], [1.889, 1.726, 8.512], [5.131, 7.992, 13.56], [4.656, 7.613, 8.622], [2.087, 6.946, 8.918], [2.16, 4.196, 16.058], [7.951, 3.763, 9.81], [2.177, 0.62, 5.836], [10.296, 10.442, 9.118], [8.378, 2.105, 11.734], [2.508, 0.434, 11.866], [9.553, 4.509, 11.81], [8.821, 9.131, 5.759], [3.919, 3.954, 6.189], [5.776, 3.847, 8.237], [0.394, 7.495, 6.091], [2.238, 0.575, 7.445], [6.264, 9.827, 5.576], [5.718, 10.202, 11.523], [7.304, 8.705, 6.204], [3.414, 1.614, 11.173], [0.879, 5.99, 9.411], [1.154, 8.071, 15.28], [8.881, 0.134, 9.904], [6.406, 5.814, 10.16], [3.175, 8.594, 10.581], [2.735, 4.788, 11.257], [7.601, 5.665, 6.287], [6.919, 4.729, 9.041], [8.67, 0.511, 11.504], [4.907, 9.257, 12.557], [7.612, 5.646, 7.909], [3.771, 5.86, 10.523], [9.173, 5.46, 5.84], [1.595, 8.511, 12.602], [2.057, 3.175, 7.828], [10.387, 9.056, 6.247], [0.869, 9.713, 10.14], [5.102, 0.3, 6.233], [6.785, 5.988, 11.723], [5.566, 8.991, 8.583], [1.508, 4.678, 10.179], [1.953, 9.44, 11.323], [8.251, 3.631, 11.404], [7.103, 7.134, 5.75], [5.692, 6.686, 12.675], [1.957, 2.213, 5.414], [9.713, 6.13, 11.896], [1.336, 4.87, 5.93], [5.806, 9.516, 10.072], [8.194, 6.778, 11.917], [1.334, 3.838, 17.42], [10.434, 6.67, 10.548], [3.022, 1.598, 9.628], [9.836, 0.019, 12.419], [4.833, 2.767, 19.23], [10.445, 1.494, 18.859], [0.026, 6.711, 18.727], [1.331, 7.224, 23.091], [4.821, 6.886, 20.899], [2.911, 6.983, 18.906], [8.331, 5.858, 24.567], [10.081, 4.559, 24.196], [4.833, 1.975, 23.094], [4.833, 5.855, 24.563], [10.02, 5.7, 20.349], [8.401, 1.838, 20.93], [1.412, 3.106, 19.325], [6.622, 9.011, 16.61], [6.579, 9.807, 24.193], [6.584, 4.562, 24.194], [6.303, 3.882, 20.214], [6.601, 0.066, 20.419], [6.58, 8.335, 22.801], [1.278, 7.11, 20.941], [1.33, 1.973, 23.096], [8.418, 9.78, 20.462], [1.33, 8.664, 24.616], [8.329, 0.606, 24.571], [4.605, 8.245, 19.141], [10.039, 0.365, 20.555], [10.079, 9.809, 24.194], [3.082, 3.084, 22.81], [10.081, 3.085, 22.808], [8.328, 8.664, 24.613], [4.834, 3.415, 24.621], [6.577, 1.476, 18.989], [1.211, 9.707, 20.606], [4.738, 9.618, 20.664], [4.745, 1.648, 20.946], [4.828, 0.606, 24.566], [10.081, 8.334, 22.804], [3.081, 8.336, 22.804], [1.347, 4.622, 20.696], [8.33, 7.223, 23.089], [2.937, 5.801, 20.527], [5.434, 0.418, 16.434], [4.83, 7.223, 23.09], [3.082, 4.559, 24.196], [1.404, 1.752, 20.973], [1.332, 5.854, 24.564], [0.28, 0.677, 15.915], [6.697, 5.838, 20.427], [3.474, 4.205, 19.462], [3.058, 1.695, 18.886], [1.254, 8.264, 19.155], [6.281, 5.585, 15.708], [8.332, 3.416, 24.621], [6.337, 9.211, 18.713], [10.078, 5.806, 22.609], [8.138, 7.876, 16.475], [8.331, 1.972, 23.096], [6.701, 2.484, 14.91], [1.33, 3.413, 24.624], [3.073, 0.557, 22.61], [8.356, 6.826, 21.02], [3.081, 5.808, 22.61], [10.077, 0.557, 22.611], [3.019, 0.346, 20.445], [4.83, 8.663, 24.617], [6.578, 0.557, 22.61], [8.092, 3.091, 19.33], [5.725, 6.289, 18.689], [1.328, 0.604, 24.568], [6.583, 5.807, 22.606], [6.584, 3.086, 22.807], [3.079, 9.81, 24.194], [4.804, 7.896, 16.956], [9.267, 8.973, 14.152], [3.322, 3.229, 11.589], [5.622, 3.286, 17.399], [8.467, 2.447, 17.405], [3.548, 5.072, 16.455], [2.75, 2.905, 15.304], [7.243, 10.348, 12.019], [6.171, 8.528, 14.653], [9.964, 3.742, 19.695], [1.762, 7.01, 13.972], [6.654, 1.854, 16.552], [8.174, 5.173, 19.154], [9.367, 5.725, 16.623], [9.706, 0.564, 17.3], [5.076, 5.995, 16.927], [7.991, 0.13, 16.472], [2.87, 0.324, 15.813], [10.342, 9.529, 18.212], [2.979, 9.479, 18.764], [4.802, 3.992, 13.965], [1.381, 5.361, 15.213]]}, "structure_after_r2SCAN": {"cell_angstrom": [10.5, 10.5, 30.0], "elements": "O O O O O O O O O O Si O O Si O Si O Si Si Si O O Si O Si Si O O O O O O O O O Si Si Si Si O O O O Si Si Si Si O O O O O O Si O Si Si Si O Si Si O O O Si O O O O O O O Hf O O Hf O O O Hf Hf O Hf O Hf Hf Hf Hf O Hf O O Hf O O O Hf Hf Hf O O O O O O O O O O O O Hf Hf O Hf Hf O O O Hf O O Hf O O O O O Hf O O O O O O Hf O O Hf O O O O Hf O Ba O O O O O O O O Nb Nb O Ba Nb Nb O Ba O O Ba O", "tags": "0000001010011001100101110011100000010111111100110101001010111010101111111112112222111122112121221122222111122212112212111111212121221221221122221111111111111111111111", "positions_angstrom": [[5.554, 1.892, 6.352], [6.562, 4.452, 5.844], [10.26, 9.547, 7.79], [0.335, 1.472, 8.909], [4.855, 10.169, 7.717], [3.696, 0.195, 5.376], [7.054, 4.401, 12.187], [0.95, 10.071, 5.463], [10.414, 6.549, 13.266], [6.982, 8.707, 7.818], [5.445, 3.518, 6.647], [3.749, 7.457, 14.127], [4.967, 1.157, 11.46], [2.313, 3.588, 6.28], [0.058, 5.784, 8.055], [3.473, 7.248, 9.686], [2.473, 5.399, 12.65], [0.138, 5.9, 6.441], [1.889, 1.726, 8.512], [5.168, 7.964, 13.511], [4.656, 7.613, 8.622], [2.098, 6.938, 8.893], [2.275, 4.079, 15.942], [7.954, 3.751, 9.791], [2.177, 0.62, 5.836], [10.296, 10.442, 9.118], [8.414, 2.098, 11.73], [2.514, 0.414, 11.843], [9.594, 4.49, 11.77], [8.821, 9.131, 5.759], [3.919, 3.954, 6.189], [5.776, 3.847, 8.237], [0.394, 7.495, 6.091], [2.238, 0.575, 7.445], [6.264, 9.827, 5.576], [5.74, 10.199, 11.517], [7.304, 8.705, 6.204], [3.418, 1.59, 11.154], [0.898, 5.983, 9.396], [1.201, 7.951, 15.289], [8.88, 0.13, 9.896], [6.415, 5.81, 10.157], [3.17, 8.57, 10.58], [2.756, 4.766, 11.218], [7.601, 5.665, 6.287], [6.919, 4.729, 9.041], [8.688, 0.505, 11.495], [4.931, 9.247, 12.54], [7.612, 5.646, 7.909], [3.785, 5.837, 10.484], [9.173, 5.46, 5.84], [1.59, 8.49, 12.599], [2.057, 3.175, 7.828], [10.387, 9.056, 6.247], [0.87, 9.7, 10.13], [5.102, 0.3, 6.233], [6.822, 5.975, 11.71], [5.566, 8.991, 8.583], [1.518, 4.662, 10.155], [1.95, 9.42, 11.317], [8.289, 3.616, 11.376], [7.103, 7.134, 5.75], [5.703, 6.66, 12.628], [1.957, 2.213, 5.414], [9.75, 6.107, 11.876], [1.336, 4.87, 5.93], [5.822, 9.517, 10.067], [8.232, 6.758, 11.904], [1.473, 3.709, 17.314], [10.475, 6.674, 10.545], [3.035, 1.579, 9.61], [9.866, 0.008, 12.389], [4.952, 2.631, 19.103], [10.566, 1.355, 18.724], [0.143, 6.567, 18.585], [1.443, 7.066, 22.957], [4.931, 6.741, 20.777], [3.029, 6.832, 18.769], [8.443, 5.701, 24.433], [10.193, 4.401, 24.062], [4.945, 1.817, 22.96], [4.945, 5.698, 24.429], [10.128, 5.569, 20.208], [8.51, 1.7, 20.795], [1.523, 2.969, 19.21], [6.726, 8.882, 16.517], [6.691, 9.65, 24.059], [6.696, 4.405, 24.06], [6.425, 3.728, 20.094], [6.709, -0.068, 20.282], [6.692, 8.178, 22.667], [1.39, 6.978, 20.801], [1.442, 1.816, 22.962], [8.538, 9.662, 20.294], [1.442, 8.506, 24.482], [8.441, 0.448, 24.437], [4.731, 8.088, 19.022], [10.156, 0.239, 20.424], [10.191, 9.652, 24.06], [3.194, 2.927, 22.676], [10.193, 2.928, 22.674], [8.44, 8.507, 24.479], [4.946, 3.258, 24.487], [6.69, 1.338, 18.844], [1.316, 9.572, 20.436], [4.841, 9.473, 20.543], [4.864, 1.502, 20.806], [4.94, 0.448, 24.432], [10.193, 8.177, 22.67], [3.193, 8.179, 22.67], [1.452, 4.494, 20.557], [8.442, 7.066, 22.955], [3.044, 5.664, 20.397], [5.521, 0.318, 16.377], [4.942, 7.066, 22.956], [3.194, 4.401, 24.062], [1.526, 1.611, 20.84], [1.444, 5.697, 24.43], [0.351, 0.603, 15.758], [6.811, 5.68, 20.301], [3.6, 4.051, 19.381], [3.183, 1.544, 18.734], [1.373, 8.116, 18.993], [6.397, 5.464, 15.54], [8.444, 3.258, 24.487], [6.446, 9.074, 18.614], [10.19, 5.649, 22.475], [8.225, 7.744, 16.401], [8.443, 1.815, 22.962], [6.768, 2.326, 14.783], [1.442, 3.255, 24.49], [3.186, 0.4, 22.476], [8.467, 6.685, 20.887], [3.193, 5.65, 22.476], [10.189, 0.399, 22.477], [3.135, 0.191, 20.303], [4.943, 8.506, 24.483], [6.69, 0.4, 22.476], [8.213, 2.955, 19.19], [5.863, 6.155, 18.583], [1.44, 0.447, 24.434], [6.695, 5.65, 22.472], [6.696, 2.928, 22.673], [3.192, 9.653, 24.06], [4.943, 7.72, 16.853], [9.336, 8.916, 14.085], [3.333, 3.208, 11.554], [5.787, 3.223, 17.297], [8.588, 2.305, 17.272], [3.685, 4.937, 16.292], [2.84, 2.778, 15.19], [7.261, 10.352, 12.017], [6.262, 8.453, 14.568], [10.081, 3.6, 19.571], [1.826, 6.958, 13.936], [6.761, 1.729, 16.437], [8.295, 5.025, 19.029], [9.509, 5.608, 16.449], [9.81, 0.444, 17.154], [5.233, 5.81, 16.81], [8.082, 0.002, 16.35], [2.942, 0.207, 15.94], [10.506, 9.399, 18.005], [3.109, 9.339, 18.619], [4.872, 3.843, 13.854], [1.481, 5.262, 15.144]]}, "run_times": ["melt and quench of 2 cells with the learned potential PET-MAD, 64 runs (166 atoms): 2,887 to 5,037 s each on 4 vCPUs (AMD EPYC, Intel Xeon).", "r²SCAN relaxation, 128 runs (166 atoms): 111 to 1,310 s each on 16 vCPUs (AMD EPYC, Intel Xeon).", "HSE06 single point, 4 runs (166 atoms): 377 to 458 s each on 16 vCPUs (AMD EPYC)."]}